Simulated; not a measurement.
{"formula": "CsPbPS4", "space_group": "Pnma", "property": "refractive index and optical absorption", "method": {"name": "r²SCAN+rVV10 by independent particles, moved to HSE06's gap, without excitons, local fields, phonons or spin–orbit coupling", "program": "dft", "known_error": "In our tests on 54 crystals with direct gaps over 1.2 eV, it missed the refractive index measured below the gap by 3% on average, while Abbe numbers were about a quarter too high, and absorption near the edge was often only half the measured."}, "notes": ["Local fields, which are strong in a molecule or a molecular ion, would lower the index most along its bonds, and can halve the birefringence. If p, d or f levels of Pb form a band edge, spin–orbit coupling mixes them, which can brighten a weak or forbidden transition, though not one that parity forbids, and can shrink the spread between polarisations.", "The onsets share the error of HSE06's gap. In our tests on 56 compounds of Tl, Pb or Bi, HSE06 without spin–orbit coupling missed the measured gap by 0.5 eV on average, and was usually too wide.", "Coordinates of k are in the reciprocal axes of the conventional cell.", "The remaining notes are on the crystal's structure and ground state.", "The gap in r²SCAN+rVV10 is typically 20 to 30% too narrow, by our tests.", "With spin–orbit coupling a gap in r²SCAN+rVV10 is usually too narrow, so it needn't be nearer the real one than the gap without."], "caution": "Some of these results are doubtful; see the notes after them.", "values": {"refractive_index_at_long_wavelengths": 2.31, "electronic_permittivity": 5.34, "refractive_index_at_589_nm": 2.43, "refractive_index_at_589_nm_by_polarisation": {"along a": 2.38, "along b": 2.42, "along c": 2.5}, "birefringence_at_long_wavelengths": 0.079, "birefringence_at_589_nm": 0.117, "abbe_number": 14, "onset_of_direct_absorption_at_1_per_μm_eV": 3.36, "onset_above_band_gap_eV": 0.16, "onset_of_direct_absorption_at_10_per_μm_eV": 3.86, "direct_absorption_at_589_nm_per_μm": 0, "efficiency_of_an_ideal_solar_cell_0.5_μm_thick_by_direct_absorption_percent": 1.8}, "structure": {"cell": {"a": 17.941, "b": 6.77, "c": 6.357}, "sites": [["Cs", "4c", 0.2066, 0.25, 0.0453], ["Pb", "4c", 0.484, 0.25, 0.7907], ["P", "4c", 0.4057, 0.25, 0.2815], ["S", "4c", 0.0181, 0.25, 0.1544], ["S", "4c", 0.3439, 0.25, 0.5492], ["S", "8d", 0.1169, 0.5055, 0.6028]], "relaxed_in": "r²SCAN+rVV10", "starting_structure": "a measured one from the Crystallography Open Database"}, "ground_state": {"method": "r²SCAN+rVV10", "program": "dft", "energy_above_hull_meV_per_atom": 0, "magnetic_order": "none"}, "notes_on_the_results": {"notes": ["Every transition is moved up by 0.59 eV, which makes the least direct gap 3.28 eV, as in HSE06. The band gap in HSE06 is 3.20 eV, and without phonons nothing is absorbed between the two.", "The transition across r²SCAN+rVV10's least direct gap, at the zone-boundary point k = (0, 0, 0.5), is weak: its Kane energy 2|p|²/m is 0.06 eV, as a mean over polarisations (0.00 along a, 0.17 along b and 0.00 along c). Several states lie at each end, and the Kane energy is summed over those at one end. The first transition at that point whose mean Kane energy is 1 eV or more lies 0.28 eV higher.", "Some polarisation reaches 1 per μm at 3.33 eV, and at 3.79 eV all of them do, a spread of 0.46 eV. By axis, it is first reached at 3.79 eV along a, 3.44 eV along b and 3.33 eV along c.", "Up to 10 eV, the mean ε₂, smoothed, has peaks of 9.1 at 5.6 eV and 5.6 at 8.2 eV.", "Spin–orbit coupling, which is left out, narrows the least direct gap by 0.28 eV, and may move the onsets by as much."]}, "run_times": {"this_property": ["HSE06 single point with band energies (28 atoms, 18 k-points, bands at 7 k-points): 43 s on 32 vCPUs (AMD EPYC).", "r²SCAN+rVV10 single point with independent-particle optics, 2 runs (28 atoms, 24 k-points): 24 s (1 k-point for the optics, 59 empty bands) and 7.3 min (137 empty bands) on 16 vCPUs (AMD EPYC).", "Together these used 2.4 vCPU-hours."]}}